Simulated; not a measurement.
{"formula": "TaFeSi", "space_group": "Pnma", "property": "electron–phonon coupling and superconductivity", "method": {"name": "An attempt at harmonic phonons and their coupling to the electrons by linear response in r²SCAN, without spin–orbit coupling, and then at the isotropic Eliashberg equations, with an assumed μ* of 0.13, the conventional value (arXiv:cond-mat/9604124), which we take at the phonons' root mean square energy", "program": "dft", "known_error": "In our tests on 39 superconductors it gave 0.3 to 5.5 times the measured transition temperature, and typically 1.3 times, on 20 its λ was typically 1.5 times the value inferred from experiment, and a few metals that hardly superconduct, or don't, got transitions of up to 12 K."}, "notes": ["The DFT code relaxed the crystal again in r²SCAN, where its volume is 3.5% smaller, its cell's proportions change by 14% and its atoms move by up to 0.22 Å. Linear response gave its harmonic phonons and their coupling to the electrons, on a mesh that stands for a supercell 11 Å wide. The electrons' smearing of 0.4 eV, with which the phonons were calculated, can hide a weak charge-density wave. For the sums over the Fermi surface, the phonons and their coupling were interpolated onto a much denser mesh.", "Spin fluctuations are left out, and if they are strong here they would lower the transition, or remove it. Spin–orbit coupling is left out, which may matter with Ta.", "The remaining notes are on the crystal's structure and ground state.", "r²SCAN can give a metal moments that are too large, or that the real one lacks, and can choose the wrong order."], "caution": "Some of these results are doubtful; see the notes after them.", "structure": {"cell": {"a": 6.292, "b": 3.513, "c": 7.402}, "sites": [["Ta", "4c", 0.0329, 0.25, 0.1681], ["Fe", "4c", 0.1374, 0.25, 0.5639], ["Si", "4c", 0.2672, 0.25, 0.8697]], "relaxed_in": "r²SCAN", "starting_structure": "a calculated one from the Materials Project"}, "values": {"electron_phonon_coupling_lambda": null, "superconducting_temperature_K": null}, "ground_state": {"method": "r²SCAN", "program": "dft", "energy_above_hull_meV_per_atom": 0, "magnetic_order": "antiferromagnetic"}, "notes_on_the_results": {"notes": ["No value is given. The ground state has moments, which a run in PBEsol didn't keep, and this calculation is of the crystal without them.", "The run's numbers follow all the same. They may be far off.", "Coupling: λ = 0.55, with 0.73 states per eV per atom at r²SCAN's Fermi level. The density of states is averaged over much less than 0.1 eV, and a mean over that range differs from it. The phonons that couple have a logarithmic mean of 17.5 meV and a root mean square of 24.1 meV, so λ⟨ω²⟩ = 322 meV². That product goes inversely as the mass of the atoms that move, so it weighs light atoms most, and compares the strength of scattering only between crystals of like masses. The highest phonon is 58.0 meV.", "Phonons under 15.0 meV give half of λ. By wavevector, the 45% of the zone that couples most strongly gives half. The three lowest of the 36 branches give 27%. By the atoms that move, Ta gives 0.32, Fe gives 0.16 and Si gives 0.08.", "Transition: the isotropic Eliashberg equations give 2.1 K with an assumed repulsion of μ* = 0.13 at the phonons' root mean square energy, 3.2 K with 0.10 and 1.2 K with 0.16. McMillan's formula gives 2.4 K, and Allen and Dynes's 2.5 K.", "The anisotropic equations, which let the gap vary over the Fermi surface as it can in a clean crystal, and follow the density of states away from the Fermi level, give 2.3 K. At a quarter of that temperature, the middle 90% of the states at the Fermi level have gaps of 0.29 to 0.42 meV, a spread of 37% of their mean.", "The coupling makes the electrons 1 + λ = 1.55 times as heavy, and with that their heat capacity over the temperature is γ = 7.98 mJ/(mol K²) per formula unit. The bands alone give a plasma energy of E = 2.8 eV and a Fermi speed of v = 0.23 × 10⁶ m/s, in the mean over directions. Without defects, the London penetration depth is then ħc√(1 + λ)/E = 87 nm. Mitrović's fit gives a superconducting gap of Δ = 0.316 meV for the isotropic transition, and so a coherence length of ħv/(πΔ(1 + λ)) = 100 nm.", "With an eighth of the points on the mesh for the Fermi surface, λ comes out within 1%, and the transition within 0.1 K. The full mesh's density of states is within 3% of the converged one. The phonons' own mesh wasn't refined. At q = (0, 0, 0.5), q = (0, 0.5, 0), q = (0, 0.5, 0.5), q = (0.5, 0, 0.5), q = (0.5, 0.5, 0) and q = (0.5, 0.5, 0.5) in the reciprocal axes of the cell that is given, where a distortion would double the primitive cell, the phonons are merely interpolated, so an instability there could be missed.", "The remaining notes are on the crystal's structure and ground state.", "Learned potentials relaxed some other structures of this formula and put them higher, and DFT didn't calculate them, so one may still be lower."]}, "run_times": {"this_property": ["r²SCAN single point, 2 runs (12 atoms): 8 s (60 k-points) and 13 s (540 k-points) on 4 vCPUs.", "r²SCAN relaxation, 2 runs (12 atoms, 240 k-points): 8 s (3 steps) and 66 s (9 steps) on 4 vCPUs.", "r²SCAN DFPT electron–phonon coupling with its ground state, Boltzmann resistivity and Eliashberg equations (12 atoms, 324 k-points, 12-point q-mesh, 6,144-point fine k- and q-mesh): 52 min on 60 vCPUs (Intel Xeon).", "Together these used 53 vCPU-hours."]}}